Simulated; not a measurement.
{"formula": "VSbS3", "space_group": "Pnma", "property": "electric field gradients and quadrupole couplings", "method": {"name": "r²SCAN+rVV10", "program": "dft", "known_error": "In our tests on 74 crystals, none a known magnet or with a U, 83 quadrupole couplings lay typically 10% from the measured ones, but small ones can be far off, and in four salts with nearly degenerate d orbitals Fe's Mössbauer splittings were mostly 1.6 to 3 times too large."}, "notes": ["The gradients are for atoms at rest. Vzz is the tensor's principal value of largest size. A coupling is the size of eQVzz/h, for the isotope's tabulated quadrupole moment Q (Stone, IAEA, INDC(NDS)-0833, 2021). A site's number counts its element's sites in the structure's order.", "Spin–orbit coupling is left out, which can move the gradients at and beside Sb. In our tests it moved some heavy elements' by next to nothing, and Bi's in Bi₂Se₃ by over half.", "The gradients are those of the magnetic state, whose order, uneven filling of the orbitals or slight distortion can give a site a gradient or an asymmetry that the structure's symmetry forbids. Where it makes a site's atoms differ, the largest is given. An NQR line leaves out the hyperfine field of that order, which would split it.", "The remaining notes are on the crystal's structure and ground state.", "Without a U, the gap in r²SCAN+rVV10 of a compound with moments on an open d shell can be several times too narrow.", "r²SCAN+rVV10 can choose the wrong magnetic order, or give one to a crystal that really has none."], "structure": {"cell": {"a": 8.423, "b": 3.649, "c": 13.388}, "sites": [["V", "4c", 0.1339, 0.25, 0.0393], ["Sb", "4c", 0.0236, 0.25, 0.6518], ["S", "4c", 0.0134, 0.25, 0.8862], ["S", "4c", 0.175, 0.25, 0.4904], ["S", "4c", 0.285, 0.25, 0.2016]], "relaxed_in": "r²SCAN+rVV10", "starting_structure": "a calculated one from the Alexandria database"}, "values": {"sites": {"V": {"Vzz_1e21_V_per_m2": 2.06, "asymmetry": 0.35, "isotope": "51V", "quadrupole_coupling_size_MHz": 2.59, "highest_NQR_line_MHz": 0.549}, "Sb": {"Vzz_1e21_V_per_m2": -24.0, "asymmetry": 0.26, "Vzz_axis": "at 40° to its shortest bond (to S)", "isotope": "121Sb", "quadrupole_coupling_size_MHz": 315, "highest_NQR_line_MHz": 93.2}, "S1": {"Vzz_1e21_V_per_m2": -1.77, "asymmetry": 0.57, "isotope": "33S", "quadrupole_coupling_size_MHz": 2.98, "highest_NQR_line_MHz": 1.57}, "S2": {"Vzz_1e21_V_per_m2": 7.86, "asymmetry": 0.17, "isotope": "33S", "quadrupole_coupling_size_MHz": 13.2, "highest_NQR_line_MHz": 6.62}, "S3": {"Vzz_1e21_V_per_m2": -10.7, "asymmetry": 0.17, "isotope": "33S", "quadrupole_coupling_size_MHz": 17.9, "highest_NQR_line_MHz": 9.01}}}, "ground_state": {"method": "r²SCAN+rVV10", "program": "dft", "energy_above_hull_meV_per_atom": 0, "magnetic_order": "ferromagnetic"}, "notes_on_the_results": {"notes": ["By Löwdin's projections, Sb's p orbital along the axis of Vzz holds 0.93 electrons, and the two across it 0.73 each on average. These counts move charge from anions to cations, so they compare only between sites with like neighbours, and to about 0.03 electron. In our tests such counts followed large changes of a gradient, but not always those of about 10%."]}, "run_times": {"this_property": ["r²SCAN+rVV10 single point with electric field gradients (20 atoms, 112 k-points, spin-polarised): 45 s on 16 vCPUs (AMD EPYC).", "r²SCAN+rVV10 single point (20 atoms, 112 k-points, spin-polarised): 61 s on 16 vCPUs (AMD EPYC).", "Together these used 28 vCPU-minutes."]}}